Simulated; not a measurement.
{"subject": "Diffusion of one Ru adatom on Cu(100) with Ga in a quarter of its top layer", "series": ["Adatoms on Cu(100) with Ga in a quarter of its top layer, in which the adatom changes", "Ru adatoms on Cu(100), with a solute in a quarter of its top layer, in which the solute changes"], "substrate": "The cell has Cu₇₆Ga₄ and one adatom, in 10.07 × 10.07 Å at 90°, and is 22.6 Å high. It was cut from the fcc crystal (a = 3.561 Å in r²SCAN+rVV10), with close-packed rows along x, and its lowest 32 atoms are held. The added element's arrangement is a chosen model, p(2×2), and wasn't compared with others, such as mixed, clustered or misfitted ones. The clean slab was relaxed in each semilocal method, also from one random shake, which found nothing lower by over 0.02 eV. No other reconstruction was tried, whatever the real face does.", "method": {"r²SCAN+rVV10": "Plane-wave PAW in the DFT code, with a cutoff of 450 eV (the middle of a smooth one), 3 × 3 k-points centred on Γ, Gaussian smearing of 0.15 eV extrapolated to zero, and a dipole correction. Spin is collinear, with a free moment. Each site and saddle is converged to 0.03 eV/Å on DFT's own forces, and each saddle's DFT curvature along its path is negative or nearly zero, unless a doubt says otherwise. Forces had an SCF tolerance of 1e-6 eV an atom, which is looser than the default. Each energy had the default, and the program's search for lower electronic states.", "PBEsol": "Converged in the same way at its own lattice constant (+0.1%), with a cutoff of 420 eV. Its points began at r²SCAN+rVV10's, and it had no search of its own for other sites or paths.", "RPBE": "Converged in the same way at its own lattice constant (+3.2%), with a cutoff of 420 eV. Its points began at r²SCAN+rVV10's, and it had no search of its own for other sites or paths.", "search": "The learned potential PET-MAD-S v1.6.0 and then PET-OMat-S v1.0.0, corrected to this case's 27 r²SCAN+rVV10 points, proposed the structures. From 9 unlike places it found 1 site and traced 2 paths between sites, and 4 exchanges with one surface atom, of which DFT followed the lowest if it came within about 0.6 eV of the hops. Every energy here is DFT's, but which sites a saddle joins, and the stability of each point in other directions, rest on that corrected potential.", "left_out": "The energies have no zero-point or thermal part, and no spin–orbit coupling. The cell is neutral, and the surface has no defects but those named."}, "known_errors": ["No measurement on a strained, capped, alloyed or partly covered metal was compared. Against 87 measured barriers on flat faces, mostly of metals, r²SCAN+rVV10's median error is 26% (0.08 eV), more often too high than too low, which misses our mark of 20%. Between cases that share an adatom or a substrate and differ by over 0.1 eV, it has the right order in 169 of 186 pairs, with a mean error of 47% of the mean difference. The measurements have errors too, and those of different laboratories sometimes differ severalfold. On the 67 that all three have, the median errors are 25% in r²SCAN+rVV10, 26% in PBEsol and 19% in RPBE.", "Against 26 measured adsorption energies of metal atoms, nearly all on metals, r²SCAN+rVV10's median error is 26% (0.53 eV; always guessing the measured median gives 15%), and it binds too strongly in 21. That misses our mark of 10%.", "A harder search from other starts, begun on another potential, was made for 24 random cases of this sort. It changed none of 31 barriers by over 0.03 eV, and 2 more had a value in only one of the searches. Rearranged structures are only met by chance, and it met one over 0.1 eV below the usual search's lowest in 1 of those cases. In one its lowest site was 1.6 eV (20%) higher.", "In 15 random cases on flat metals, two more layers with a finer k-mesh and more vacuum changed barriers by a mean of 0.01 eV (2% of their mean size) and at most 0.03 eV, and adsorption energies by a mean of 0.04 eV (1% or less of their mean size) and at most 0.14 eV. In 1 case the larger cell gave no barrier. In one more the two cells' lowest sites were unlike structures, 2.8 eV apart.", "In 11 random cases on flat metals, a wider cell changed barriers by a mean of 0.01 eV (3% of their mean size) and at most 0.07 eV, and adsorption energies by a mean of 0.04 eV (1% of their mean size) and at most 0.11 eV. In one more the two cells' lowest sites were unlike structures, 1.1 eV apart."], "meanings": "An adsorption energy is from the clean slab and the free atom, and is negative where the atom binds. A barrier for hopping is the highest saddle on the lowest route that was found from the adatom's lowest site to a copy of it, less that site's energy. A structure counts as rearranged, and not as a site, if an atom of the slab has left its place, or if the adatom lies over 2 Å below where it would touch the slab from above (by covalent radii). In an exchange the adatom takes a surface atom's place, and that atom becomes the adatom. Its barrier also counts from the lowest site.", "energies_eV": {"barrier for hopping, in the easiest direction": {"r²SCAN+rVV10": 0.878, "PBEsol": 0.954, "RPBE": 0.869}, "barrier for exchange with a surface atom": {"r²SCAN+rVV10": 0.595, "PBEsol": 0.449, "RPBE": 0.415}, "adsorption energy": {"r²SCAN+rVV10": -4.053, "PBEsol": -4.747, "RPBE": -3.455}, "energy after an exchange, from the adatom's lowest site": {"r²SCAN+rVV10": -1.066}}, "agreement_between_methods": ["The barrier for hopping spans 0.085 eV among these 3 methods, or 9% of their mean size.", "The adsorption energy spans 1.292 eV among these 3 methods, or 32% of their mean size.", "Of the easiest hop and exchange, exchange is lower in r²SCAN+rVV10, PBEsol and RPBE.", "They agree on the sign of each energy that more than one of them gives."], "rates_per_second": {"about": "At 25, 100, 250 and 400 °C, for crossing one copy of that saddle from the site that its barrier counts from, by transition-state theory with no tunnelling or recrossing. Every method takes r²SCAN+rVV10's prefactors, which treat the adatom alone, on a held slab, as a quantum harmonic oscillator. The prefactors haven't been checked against measurements, and an error of 0.1 eV in a barrier changes a rate 49-fold at 25 °C and 5.6-fold at 400 °C.", "hopping, in the easiest direction": {"prefactor": "3.7e12, 3.6e12, 3.6e12, 3.6e12 (from vibrations of 3.5, 3.9 and 4.8 THz at the site, and 3.5 and 5.1 THz across the saddle)", "r²SCAN+rVV10": "5.3e-3, 5.0e0, 1.3e4, 9.7e5", "PBEsol": "2.7e-4, 4.7e-1, 2.3e3, 2.6e5", "RPBE": "7.5e-3, 6.7e0, 1.5e4, 1.1e6", "fastest_over_slowest": "27, 14, 6.6, 4.3"}, "exchange with a surface atom": {"prefactor": "3.7e12, 3.6e12, 3.6e12, 3.6e12 (assumed to be that for hopping in the easiest direction, so these rates may be tenfold off or more)", "r²SCAN+rVV10": "3.2e2, 3.3e4, 6.7e6, 1.3e8", "PBEsol": "9.4e4, 3.1e6, 1.7e8, 1.6e9", "RPBE": "3.5e5, 9.0e6, 3.6e8, 2.8e9", "fastest_over_slowest": "1.1e3, 2.7e2, 54, 22"}}, "routes_in_r²SCAN+rVV10": {"barrier for hopping, in the easiest direction": "Routes of this height span the whole plane. On the corrected potential one of them has 2 moves, of 2.5 and 2.5 Å, and advances by (0.0, 5.0) Å.", "barrier for exchange with a surface atom": "On the corrected potential the Ga atom that is pushed out ends 3.6 Å from where the adatom was."}, "sites_and_saddles_in_r²SCAN+rVV10": {"lowest site": {"place": "a fourfold hollow", "nearest_neighbours_A": "1 Ga at 2.42, 3 Cu at 2.47", "height_over_the_clean_slab's_outermost_atom_A": 1.55, "most_displaced_atom_of_the_slab": "Ga, by 0.10 Å", "adatom's_Bader_charge_e": -0.12, "adatom's_Hirshfeld_moment_muB": 2.03, "cell's_moment_muB": 2.19, "change_in_the_work_function_eV": -0.34, "atoms_around_the_adatom_A": "Ru 0.00 0.00 0.00; Ga -1.34 1.34 -1.51; Cu -1.31 -1.31 -1.63; Cu 1.31 1.31 -1.63; Cu 1.29 -1.29 -1.67; Cu -0.02 0.02 -3.42"}, "saddle of the hop": {"energy_over_the_lowest_site_eV": 0.878, "place": "a bridge", "nearest_neighbours_A": "1 Cu at 2.34, 1 Cu at 2.37", "height_over_the_clean_slab's_outermost_atom_A": 1.61, "most_displaced_atom_of_the_slab": "Cu, by 0.28 Å", "adatom's_Bader_charge_e": 0.04, "adatom's_Hirshfeld_moment_muB": 2.34, "cell's_moment_muB": 2.51, "change_in_the_work_function_eV": -0.37, "adatom's_rough_share_of_the_motion_along_the_path": 0.9, "atoms_around_the_adatom_A": "Ru 0.00 0.00 0.00; Cu 0.00 1.32 -1.93; Cu 0.00 -1.47 -1.86; Ga -2.42 1.06 -1.44; Ga 2.42 1.06 -1.44; Cu 2.47 -1.43 -1.65; Cu -2.47 -1.43 -1.66; Cu -1.28 -0.13 -3.53; Cu 1.27 -0.13 -3.53; Cu 0.00 3.72 -1.79"}, "saddle of the exchange": {"energy_over_the_lowest_site_eV": 0.595, "nearest_neighbours_A": "1 Ga at 2.35, 2 Cu at 2.38, 1 Cu at 2.62", "height_over_the_clean_slab's_outermost_atom_A": 1.13, "most_displaced_atom_of_the_slab": "Ga, by 1.41 Å, with its neighbours 2 Cu at 2.33, 1 Ru at 2.35, 1 Cu at 2.52 Å", "adatom's_Bader_charge_e": -0.14, "adatom's_Hirshfeld_moment_muB": 1.84, "cell's_moment_muB": 1.86, "change_in_the_work_function_eV": -0.1, "adatom's_rough_share_of_the_motion_along_the_path": 0.45, "atoms_around_the_adatom_A": "Ru 0.00 0.00 0.00; Ga 1.65 1.65 -0.28; Cu -1.76 0.96 -1.29; Cu 0.96 -1.76 -1.28; Cu -1.63 -1.63 -1.25; Cu -0.33 -0.33 -2.91; Cu 2.14 -0.40 -2.98; Cu -0.40 2.14 -2.98; Cu 0.72 3.55 -1.26; Cu 3.56 0.73 -1.25; Cu 3.42 -1.73 -1.28; Cu -1.73 3.42 -1.28; Cu 2.08 2.08 -2.98"}, "end of the exchange": {"energy_over_the_lowest_site_eV": -1.066, "nearest_neighbours_A": "1 Ga at 2.37, 2 Cu at 2.53, 3 Cu at 2.54, 1 Cu at 2.55, 2 Cu at 2.60", "height_over_the_clean_slab's_outermost_atom_A": -0.09, "most_displaced_atom_of_the_slab": "Ga, by 2.31 Å, with its neighbours 1 Ru at 2.37, 2 Cu at 2.49, 1 Cu at 2.51 Å", "place": "in the place of the atom that it pushed out", "adatom's_Bader_charge_e": -0.35, "adatom's_Hirshfeld_moment_muB": 0.0, "change_in_the_work_function_eV": -0.02, "atoms_around_the_adatom_A": "Ru 0.00 0.00 0.00; Ga 1.20 1.20 1.66; Cu -2.53 0.01 -0.02; Cu 0.01 -2.53 -0.02; Cu 1.28 -1.25 -1.80; Cu -1.25 1.28 -1.80; Cu 1.27 1.27 -1.80; Cu -1.26 -1.26 -1.81; Cu -0.02 2.60 0.01; Cu 2.60 -0.02 0.01; Cu -2.49 -2.49 -0.05; Cu -2.51 2.51 -0.04; Cu 2.51 -2.51 -0.04; Cu 2.53 2.53 0.00; Cu 0.01 0.01 -3.60"}}, "clean_surface": {"work_function_eV": {"r²SCAN+rVV10": 4.66, "PBEsol": 4.63, "RPBE": 4.32}, "top_layer's_d_band_centre_from_the_Fermi_level_eV": {"r²SCAN+rVV10": {"Cu": -2.7}}}, "free_atom": {"moment_muB": {"r²SCAN+rVV10": 4.0, "PBEsol": 4.0, "RPBE": 4.0}}, "run_times": ["r²SCAN+rVV10 relaxation of a bulk metal in the DFT code (1 atoms): 8 s on 8 vCPUs (AMD EPYC).", "r²SCAN+rVV10 relaxation of a clean slab (80 atoms): 376 s on 16 vCPUs (AMD EPYC).", "search for sites and paths on the learned potential PET-MAD-S v1.6.0 (81 atoms): 305 s on 8 vCPUs (Intel Xeon).", "r²SCAN+rVV10 single points that steer the search in the DFT code, 7 runs (81 atoms): 214 to 469 s each on 16 vCPUs (AMD EPYC, AMD EPYC 9755, Intel Xeon).", "search for sites and paths on the learned potential PET-OMat-S v1.0.0, corrected to the DFT points so far, 3 runs (81 atoms): 175 to 349 s each on 8 vCPUs (AMD EPYC).", "r²SCAN+rVV10 points that settle a minimum, and its search for lower states, in the DFT code, 2 runs (81 atoms): 355 to 1,725 s each on 16 vCPUs (AMD EPYC 9R45, Intel Xeon 6975P-C).", "r²SCAN+rVV10 points that settle a saddle, and its search for lower states, in the DFT code, 3 runs (81 atoms): 700 to 2,655 s each on 16 vCPUs (Intel Xeon).", "r²SCAN+rVV10 single point of a clean slab, with the search for lower states, in the DFT code (80 atoms): 848 s on 16 vCPUs (Intel Xeon).", "r²SCAN+rVV10 states of a free atom in the DFT code (1 atoms): 40 s on 8 vCPUs (AMD EPYC).", "r²SCAN+rVV10 single points for the adatom's vibrations in the DFT code, 2 runs (81 atoms): 746 to 1,008 s each on 16 vCPUs (AMD EPYC, AMD EPYC 9755).", "PBEsol relaxation of a bulk metal in the DFT code (1 atoms): 7 s on 8 vCPUs (AMD EPYC).", "PBEsol relaxation of a clean slab, 2 runs (80 atoms): 35 to 385 s each on 16 vCPUs (AMD EPYC, Intel Xeon).", "PBEsol single point of a clean slab, with the search for lower states, in the DFT code (80 atoms): 220 s on 16 vCPUs (AMD EPYC).", "PBEsol states of a free atom in the DFT code (1 atoms): 14 s on 8 vCPUs (AMD EPYC).", "PBEsol points that settle a minimum, and its search for lower states, in the DFT code (81 atoms): 330 s on 16 vCPUs (Intel Xeon).", "PBEsol points that settle a saddle, and its search for lower states, in the DFT code, 3 runs (81 atoms): 562 to 1,228 s each on 16 vCPUs (Intel Xeon, Intel Xeon 6975P-C).", "RPBE relaxation of a bulk metal in the DFT code (1 atoms): 6 s on 8 vCPUs (AMD EPYC).", "RPBE relaxation of a clean slab, 2 runs (80 atoms): 36 to 466 s each on 16 vCPUs (AMD EPYC, Intel Xeon).", "RPBE single point of a clean slab, with the search for lower states, in the DFT code (80 atoms): 439 s on 16 vCPUs (Intel Xeon).", "RPBE states of a free atom in the DFT code (1 atoms): 16 s on 8 vCPUs (AMD EPYC).", "RPBE points that settle a minimum, and its search for lower states, in the DFT code (81 atoms): 296 s on 16 vCPUs (AMD EPYC).", "RPBE points that settle a saddle, and its search for lower states, in the DFT code, 3 runs (81 atoms): 516 to 591 s each on 16 vCPUs (AMD EPYC, Intel Xeon)."]}